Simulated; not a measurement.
{"formula": "Sm4GaSbS9", "space_group": "Aea2", "property": "effective masses", "method": {"name": "r²SCAN without spin–orbit coupling or phonons, as the bare bands' conductivity masses, averaged over each edge's carriers at 300 K", "program": "Our DFT code and BoltzTraP2 26.3.1"}, "notes": ["A carrier's mass is the harmonic mean over directions.", "The distance to the next band is the least at one k-point, among the states within 0.1 eV of the edge.", "Spin–orbit coupling on its heavy atoms can change the masses markedly.", "Real 4f levels, which are left out, can lie within the gap, and then take the place of a band edge.", "Coordinates of k are in the reciprocal axes of the conventional cell.", "The remaining notes are on the crystal's structure and ground state.", "Sm is calculated as trivalent, with its 4f electrons held in the core, so their moment and levels are left out. Its PAW file is pslibrary's, regenerated with an added f projector that was set by agreement with VASP.", "Sm's empty 4f level may really lie below the conduction band, and narrow the gap.", "The gap in r²SCAN is usually too narrow, unless a real 4f level lies inside it.", "The ground state's values with spin–orbit coupling are our DFT code's without it, plus the changes that VASP finds in r²SCAN, since our DFT code can't add it with our PAW files that hold 4f electrons in the core."], "caution": "Some of these results are doubtful; see the notes after them.", "structure": {"cell": {"a": 13.695, "b": 14.084, "c": 14.335}, "sites": [["Sm", "8b", 0.1, 0.1726, 0], ["Sm", "8b", 0.1042, 0.1105, 0.45], ["Sm", "8b", 0.1836, 0.1663, 0.7178], ["Sm", "8b", 0.1864, 0.391, 0.4904], ["Ga", "8b", 0.0917, 0.3956, 0.2271], ["Sb", "8b", 0.1137, 0.4218, 0.7636], ["S", "4a", 0, 0, 0.0067], ["S", "4a", 0, 0, 0.6375], ["S", "8b", 0.0081, 0.1922, 0.8203], ["S", "8b", 0.0692, 0.2533, 0.5752], ["S", "8b", 0.0806, 0.0927, 0.2533], ["S", "8b", 0.1001, 0.4094, 0.9342], ["S", "8b", 0.1883, 0.303, 0.1328], ["S", "8b", 0.1986, 0.4863, 0.3133], ["S", "8b", 0.2454, 0.2332, 0.3853], ["S", "8b", 0.2473, 0.0581, 0.0702]], "relaxed_in": "r²SCAN", "starting_structure": "a measured one from the Crystallography Open Database"}, "values": {"electron_mass_mₑ": 2.3, "electron_masses_by_direction_mₑ": {"along b": 1.4, "along c": 2.6, "along a": 4.1}, "electron_density_of_states_mass_mₑ": 2.9, "effective_density_of_conduction_states_at_300_K_per_cm3": 1.3e+20, "conduction_bottom_at": "zone-boundary point k = (0, 0, 1)", "distance_to_the_next_conduction_band_eV": 0.0, "hole_mass_mₑ": 3.8, "hole_masses_by_direction_mₑ": {"along a": 2.7, "along b": 3.1, "along c": 10}, "hole_density_of_states_mass_mₑ": 5.6, "effective_density_of_valence_states_at_300_K_per_cm3": 3.4e+20, "valence_top_at": "near k = (0.33, 0, 0)", "distance_to_the_next_valence_band_eV": 0.0}, "ground_state": {"method": "r²SCAN", "program": "our DFT code", "energy_above_hull_meV_per_atom": 0, "magnetic_order_without_4f_moments": "none"}, "notes_on_the_results": {"notes": ["HSE06 puts the conduction bottom at Γ, so the electrons' masses may differ from these."], "on_the_method": {"known_error": "We have no test on bands as narrow as its holes', whose masses depend strongly on the functional, and whose real carriers often hop as small polarons."}}, "run_times": {"this_property": ["Our DFT code, r²SCAN single point with band energies, 6 runs (60 atoms, 8 k-points): from 38 s (bands at 12 k-points) to 20 min (bands at 320 k-points) on 16 vCPUs (Intel Xeon), summing to 65 min.", "BoltzTraP2, band interpolation and Boltzmann transport (60 atoms, 19 bands, 357 irreducible k-points): 7 s on 4 vCPUs (AMD EPYC).", "Together these used 17 vCPU-hours."]}}